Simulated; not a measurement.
{"formula": "BaTeS2", "space_group": "Imm2", "property": "Seebeck coefficient against doping and temperature", "of": {"carriers": "electrons"}, "method": {"name": "Boltzmann equation at a constant relaxation time, on r²SCAN's bands with spin–orbit coupling and without rVV10", "program": "The DFT code and BoltzTraP2 26.3.1", "known_error": "In our only tests with gaps over 1 eV in r²SCAN, on three oxides and TiCoSb, whose gaps reach 2.2 eV, it fell short of all 14 measured coefficients, typically by a third."}, "notes": ["BoltzTraP2 interpolated the bands from 283 k-points that symmetry leaves distinct, and misses further points near the edges by about 1 meV.", "Each mass is that of one parabolic band with as many electrons and the same conductivity or Seebeck coefficient. Those are of the electrons alone, and count the undoped crystal's own among them.", "The values without an axis are for grains of all orientations side by side.", "While one sign of carrier conducts, the coefficient depends on how the relaxation time changes with energy, and not on its length. The second set of values has scattering in proportion to the density of states, which in doped crystals missed measurements by more, nearly always falling short, and sometimes had the wrong sign.", "Doping only moves the Fermi level in the static crystal's bands, which is crude at 10²¹ per cm³. Phonon drag and polarons are left out, and whether the crystal can be so doped or so heated isn't calculated.", "The remaining notes are on the crystal's structure and ground state.", "Without spin–orbit coupling, a narrow gap in r²SCAN+rVV10 of a compound of Sb, Te, Hg or Tl can be too wide as well as too narrow."], "caution": "Some of these results are doubtful; see the notes after them.", "values": {"net_doping_per_cm3": [1e+18, 1e+19, 1e+20, 1e+21], "seebeck_coefficient_microvolt_per_K": {"300 K": [-551, -355, -176, -69], "600 K": [-664, -466, -275, -120], "900 K": [-638, -527, -333, -155]}, "seebeck_coefficient_with_scattering_by_density_of_states_microvolt_per_K": {"300 K": [-484, -290, -121, -25], "600 K": [-587, -390, -201, -65], "900 K": [-443, -449, -258, -99]}, "seebeck_coefficient_by_axis_microvolt_per_K": {"a": {"300 K": [-549, -353, -176, -77], "600 K": [-675, -478, -288, -138], "900 K": [-566, -546, -353, -176]}, "b": {"300 K": [-543, -347, -166, -55], "600 K": [-645, -447, -255, -98], "900 K": [-619, -504, -309, -134]}, "c": {"300 K": [-565, -369, -187, -75], "600 K": [-678, -480, -288, -126], "900 K": [-709, -537, -341, -157]}}, "conductivity_over_relaxation_time_1e18_per_ohm_m_s": {"300 K": [0.02, 0.2, 2.0, 19], "600 K": [0.019, 0.19, 1.9, 18], "900 K": [0.02, 0.18, 1.8, 17]}, "conductivity_over_relaxation_time_by_axis_1e18_per_ohm_m_s": {"a": {"300 K": [0.014, 0.14, 1.3, 14], "600 K": [0.014, 0.14, 1.4, 14], "900 K": [0.016, 0.14, 1.4, 14]}, "b": {"300 K": [0.027, 0.27, 2.6, 20], "600 K": [0.023, 0.23, 2.2, 18], "900 K": [0.021, 0.2, 1.9, 16]}, "c": {"300 K": [0.02, 0.2, 2.0, 22], "600 K": [0.021, 0.21, 2.1, 22], "900 K": [0.022, 0.21, 2.1, 21]}}, "undoped_seebeck_coefficient_microvolt_per_K": {"600 K": 269, "900 K": 110}, "undoped_seebeck_coefficient_with_scattering_by_density_of_states_microvolt_per_K": {"600 K": 661, "900 K": 404}, "undoped_seebeck_coefficient_by_axis_microvolt_per_K": {"a": {"600 K": 640, "900 K": 378}, "b": {"600 K": 196, "900 K": 104}, "c": {"600 K": -432, "900 K": -415}}, "undoped_conductivity_over_relaxation_time_1e18_per_ohm_m_s": {"600 K": 0.00015, "900 K": 0.009}, "undoped_conductivity_over_relaxation_time_by_axis_1e18_per_ohm_m_s": {"a": {"600 K": 0.0002, "900 K": 0.012}, "b": {"600 K": 0.00016, "900 K": 0.0095}, "c": {"600 K": 8.9e-05, "900 K": 0.0058}}, "undoped_carriers_of_each_sign_per_cm3": {"600 K": 2800000000000000.0, "900 K": 2e+17}, "fermi_level_above_the_conduction_band_bottom_eV": {"300 K": [-0.1, -0.04, 0.04, 0.19], "600 K": [-0.26, -0.14, -0.01, 0.18], "900 K": [-0.44, -0.27, -0.08, 0.15]}, "conductivity_mass_in_electron_masses": {"300 K": [1.4, 1.4, 1.4, 1.5], "600 K": [1.5, 1.5, 1.5, 1.6], "900 K": [1.6, 1.6, 1.6, 1.7]}, "seebeck_mass_in_electron_masses": {"300 K": [1.6, 1.6, 1.7, 2.4], "600 K": [1.9, 1.9, 1.9, 2.2], "900 K": [2.0, 2.0, 2.0, 2.1]}, "highest_power_factor_over_relaxation_time_1e10_W_per_m_K2_s": {"300 K": 8.8, "600 K": 26, "900 K": 41}, "doping_at_that_power_factor_per_cm3": {"300 K": 1e+21, "600 K": 1e+21, "900 K": 1e+21}, "seebeck_coefficient_at_that_power_factor_microvolt_per_K": {"300 K": -69, "600 K": -120, "900 K": -155}, "with_a_coefficient_of_at_least_100_microvolt_per_K": {"highest_power_factor_over_relaxation_time_1e10_W_per_m_K2_s": {"300 K": 7.3}, "doping_at_that_power_factor_per_cm3": {"300 K": 4e+20}, "seebeck_coefficient_at_that_power_factor_microvolt_per_K": {"300 K": -101}}, "gap_of_these_bands_eV": 1.07}, "structure": {"cell": {"a": 5.018, "b": 8.851, "c": 5.477}, "sites": [["Ba", "2a", 0, 0, 0], ["Te", "2b", 0, 0.5, 0.0164], ["S", "4d", 0, 0.3016, 0.3168]], "relaxed_in": "r²SCAN+rVV10", "starting_structure": "a calculated one from the Alexandria database"}, "ground_state": {"method": "r²SCAN+rVV10", "program": "dft", "energy_above_hull_meV_per_atom": 62, "magnetic_order": "none"}, "notes_on_the_results": {"notes": ["The undoped crystal's own electrons and holes change the coefficient by 10 μV/K or more up to 10¹⁸ per cm³ at 900 K, and the second set's often at heavier doping and lower temperature too. Those values hang on the gap, and on giving electrons and holes the same relaxation time. r²SCAN usually makes a gap too narrow. HSE06 gives these bands a gap of 1.64 eV.", "The bands have a gap of 1.07 eV, against a gap of 1.12 eV without spin–orbit coupling.", "Within 0.3 eV of their bottom, the conduction bands have minima at a point near k = (0, 0.45, 0) (2 valleys, in one spin–orbit branch) and at a point near k = (0, 0.48, 0) (2 valleys, in one spin–orbit branch, 0.16 eV higher). Here k is in the reciprocal axes of the conventional cell. Valleys with a barrier of under 15 meV between them count as one. Where the coupling parts the spins, a valley that is named for a point may lie beside it.", "The undoped values hang on the gap, and the coefficient above all on the assumption that electrons and holes have the same relaxation time. At 600 K they hold only for a perfect crystal, since a real one's defects can outnumber so few carriers. At 600 K the coefficient can be tens of μV/K off, since the sums count no state over 18 kT from the Fermi level. At 300 K the gap is too wide for the sums to give them.", "The highest power factor is sought among the dopings of 10¹⁷ to 10²¹ per cm³ that give the coefficient the carriers' own sign, and leave the Fermi level within 0.5 eV of the gap. At 300, 600 and 900 K it is still rising at one of those limits. At 300 K its coefficient is under 100 μV/K in size, so the carriers' own conduction of heat would leave a poor thermoelectric.", "The remaining notes are on the crystal's structure and ground state.", "The crystal's relaxation moved far from the starting structure.", "The crystal's relaxation began in space group Cm with 4 atoms in the primitive cell, and ended within 0.03 Å of the higher symmetry of space group Imm2."]}, "run_times": {"this_property": ["r²SCAN single point, 2 runs (4 atoms): 5 s (72 k-points) and 13 s (300 k-points) on 4 vCPUs (AMD EPYC).", "r²SCAN single point with band energies, 3 runs (4 atoms, 72 k-points): from 7 s (bands at 15 k-points) to 24 s (bands at 147 k-points) on 4 vCPUs (AMD EPYC), summing to 42 s.", "r²SCAN+SOC single point with band energies, 3 runs (4 atoms, 72 k-points): from 9 s (bands at 58 k-points) to 24 s (bands at 174 k-points) on 16 vCPUs (Intel Xeon), summing to 45 s.", "BoltzTraP2, band interpolation and Boltzmann transport (4 atoms, 6 bands, 283 irreducible k-points): 6 s on 4 vCPUs (AMD EPYC).", "BoltzTraP2, band interpolation and search for valleys (4 atoms, 6 bands, 283 irreducible k-points): 4 s on 4 vCPUs (AMD EPYC).", "Together these used 17 vCPU-minutes."]}}